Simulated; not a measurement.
{"material": "amorphous SiO₂/largely crystalline HfO₂ with an oxide layer of 75% Lu and 25% Sn", "family": "dipole layers between amorphous silica and largely crystalline hafnia", "design": {"dopant": "Sn", "codopant": "Lu", "share": 75}, "added_cations_1e14_per_cm2": {"Lu": 5.44, "Sn": 1.81}, "method": "Learned potentials made this structure. NEP89 quenched the two films, and PET-MAD relaxed them, and then, with every mass set to 25 u, melted the middle of the stack at 5000 K, held it at 3200 K for 4.5 ps, cooled it to 1400 K in 9 ps and then to 100 K, and relaxed it. r²SCAN at 500 eV (PAW, Γ point, dipole correction) then relaxed it for up to 12 steps, towards 0.12 eV/Å. Atoms tagged 0 stayed where the potentials put them, and those tagged 2 moved as one body. The undoped stacks' and crystalline oxides' values were calculated beforehand in the DFT code, with the same PAW files. A threshold shift is the vacuum step of a blank, which is the same stack with a layer of HfO₂, less this stack's.", "check_against_measurements": "This method missed its check: for six elements, differences between mean shifts were 0.32 V off, where 0.25 was allowed and predicting no change gives 0.44. That supports a large change's direction, and not its size. The other quantities are unchecked. No measured shift was compared for Lu. No measured shift was compared for Sn.", "limits": "There is no silicon channel, gate metal or fixed charge, and the layer was put at the interface by hand. The potentials have no explicit long-range electrostatics. PET-MAD's energies favour large dipoles more than r²SCAN's do, so it probably exaggerates differences between layers. The slab's free faces can set its gap. The melt's height is fixed by an assumed volume for each oxide, which the added thickness mostly repeats.", "note": "This is one small glass. Its step scatters from glass to glass by 0.6 to 1.2 V, depending on the layer, so only the mean of many is a prediction. A state's shares are as the DFT code divides it among the atoms, and another division would give other shares.", "zero_of_the_shifts": "The blank only adds HfO₂ to HfO₂, which should shift nothing, yet its vacuum step lies 0.26 ± 0.05 V from that of the stack with no layer, for an unknown cause. So the zero of these shifts is unsure by about that much, and those from the blank were mostly more negative than the measured ones.", "threshold_shift_of_all_cells_V": {"mean": -0.332, "standard_error": 0.072, "cells": 120, "mean_from_the_stack_with_no_layer": -0.061}, "r2SCAN": {"vacuum_step_hafnia_less_silica_eV": -1.165, "slab_gap_eV": 3.186, "highest_filled_state_shares": {"O": 0.95, "Si": 0.0, "Hf": 0.04, "Lu": 0.0, "Sn": 0.0}, "lowest_empty_state_shares": {"O": 0.59, "Si": 0.04, "Hf": 0.01, "Lu": 0.03, "Sn": 0.33}, "threshold_shift_V": -0.13, "largest_force_left_eV_per_angstrom": 0.087, "dopants": {"Lu": {"effective_coordination_number": 5.56, "oxygen_bond_angstrom": 2.23, "share_of_its_oxygens_on_Si": 0.58, "share_of_its_oxygens_on_Hf": 0.58}, "Sn": {"effective_coordination_number": 4.42, "oxygen_bond_angstrom": 1.991, "share_of_its_oxygens_on_Si": 0.22, "share_of_its_oxygens_on_Hf": 0.56}}, "Si_O_Si_bridges": 39, "oxygens_on_one_Si": 18, "O_O_bonds": 0}, "structure_from_the_learned_potentials": {"cell_angstrom": [10.5, 10.5, 29.0], "elements": "O O Si O O O O Si O O O Si O O O Si O Si Si O O O O O O O Si O Si Si O O O Si O O Si O Si O Si O O O O Si O O Si O Si O O O O Si O O Si O O Si Si O O Si Si O Si Si O O O O Hf O O O O O O O O O Hf Hf O Hf Hf O O Hf O Hf O O O Hf O Hf Hf O O O O O O Hf Hf O O O Hf Hf O O Hf O Hf O O Hf O O O Hf O O O O Hf Hf O Hf O O O Hf O O O O Hf Hf O Lu O O O O O Lu O O O O Sn Sn Lu Lu O Lu O Lu O", "tags": "100010011000011001001011001001101010111110011001111100111000010011110011221211122212221211122112112121212221221112121211222212211112221121112121111111111111111111111", "positions_angstrom": [[6.405, 9.228, 9.88], [10.329, 9.98, 5.462], [3.38, 1.358, 6.165], [6.757, 5.049, 8.358], [0.689, 9.3, 9.973], [6.169, 8.656, 5.661], [4.841, 9.188, 7.844], [3.564, 8.642, 11.893], [4.08, 7.083, 12.309], [3.032, 5.545, 5.236], [8.821, 7.913, 5.537], [7.364, 7.682, 6.205], [7.902, 3.769, 6.389], [8.147, 7.443, 10.321], [2.903, 2.385, 10.341], [0.332, 0.782, 6.28], [10.494, 8.426, 7.57], [4.028, 2.13, 9.191], [10.331, 9.633, 8.659], [9.469, 2.91, 8.386], [9.028, 5.021, 10.246], [4.723, 3.605, 8.986], [5.896, 5.187, 10.958], [4.917, 0.831, 9.681], [10.488, 4.592, 6.681], [1.016, 7.548, 5.271], [9.997, 3.836, 9.674], [3.54, 8.05, 5.899], [9.413, 3.357, 6.825], [3.258, 5.772, 12.929], [6.975, 9.105, 13.511], [0.295, 0.471, 7.883], [10.324, 2.962, 10.98], [10.304, 8.426, 5.94], [1.978, 8.508, 12.088], [1.853, 0.997, 5.844], [9.715, 1.602, 17.079], [6.181, 9.088, 15.931], [2.991, 3.031, 11.831], [8.459, 6.273, 12.645], [0.099, 2.933, 12.593], [9.912, 2.078, 5.958], [6.963, 6.157, 5.901], [6.896, 2.947, 10.313], [0.844, 4.6, 9.147], [3.625, 4.202, 6.002], [1.872, 6.428, 7.402], [1.702, 2.631, 12.727], [7.698, 8.533, 9.238], [3.873, 8.946, 10.321], [6.089, 4.274, 9.648], [4.733, 3.034, 18.045], [3.558, 1.579, 7.772], [3.666, 2.724, 5.313], [4.427, 5.219, 13.95], [4.955, 9.71, 9.389], [4.198, 9.708, 12.86], [4.324, 0.111, 5.698], [2.386, 6.914, 5.918], [5.187, 4.408, 6.37], [7.48, 7.823, 7.804], [0.519, 8.568, 11.419], [4.714, 9.126, 6.242], [2.556, 3.998, 7.226], [9.996, 9.28, 12.392], [9.06, 6.391, 11.134], [7.236, 8.336, 14.896], [3.01, 4.665, 11.771], [6.7, 4.818, 6.747], [1.29, 4.928, 7.638], [0.073, 6.984, 11.255], [8.776, 9.728, 9.076], [6.421, 5.65, 23.699], [1.171, 8.404, 21.939], [4.463, 5.15, 18.92], [1.162, 5.677, 21.747], [0.655, 1.227, 17.72], [0.181, 4.311, 19.479], [9.03, 6.387, 16.462], [4.675, 8.406, 21.927], [4.673, 0.431, 21.742], [6.421, 0.4, 23.695], [1.147, 9.16, 17.99], [2.918, 5.652, 23.693], [9.924, 9.524, 22.236], [8.169, 1.687, 23.332], [3.336, 6.761, 19.823], [8.17, 6.936, 23.329], [1.307, 0.081, 19.42], [7.005, 3.362, 16.261], [1.954, 6.013, 13.847], [4.671, 1.689, 23.326], [4.67, 3.155, 21.937], [4.536, 2.205, 19.968], [5.901, 3.988, 19.945], [9.921, 8.089, 23.764], [0.117, 6.747, 18.542], [6.952, 3.034, 18.276], [6.419, 8.092, 23.751], [4.541, 8.365, 19.639], [4.67, 6.941, 23.321], [6.341, 9.321, 20.115], [6.418, 2.841, 23.76], [8.808, 8.563, 15.191], [1.167, 3.152, 21.936], [9.918, 5.647, 23.699], [8.177, 8.401, 21.939], [2.602, 5.404, 15.878], [9.916, 4.271, 22.229], [9.917, 2.839, 23.757], [3.143, 10.494, 15.697], [3.114, 4.088, 20.145], [9.824, 8.097, 17.166], [2.917, 4.272, 22.229], [4.915, 5.282, 16.72], [2.924, 8.091, 23.75], [5.256, 3.745, 15.303], [9.924, 0.399, 23.708], [9.788, 4.923, 17.718], [4.132, 8.785, 17.73], [2.918, 2.84, 23.756], [2.924, 9.524, 22.225], [8.176, 0.425, 21.751], [4.672, 5.676, 21.744], [9.933, 10.05, 20.088], [1.169, 1.688, 23.328], [2.925, 0.4, 23.693], [2.966, 1.334, 19.049], [9.729, 3.168, 16.605], [8.067, 4.562, 18.546], [5.324, 7.332, 16.688], [6.421, 4.273, 22.231], [8.167, 3.148, 21.936], [1.168, 6.938, 23.328], [3.138, 3.538, 15.621], [6.727, 3.97, 13.619], [8.168, 5.676, 21.747], [1.503, 5.757, 19.619], [6.317, 1.392, 19.476], [2.891, 9.478, 20.154], [1.166, 0.429, 21.747], [0.791, 8.005, 15.667], [6.427, 9.524, 22.225], [7.976, 10.408, 19.489], [9.16, 0.918, 15.707], [3.186, 1.807, 16.841], [5.633, 6.864, 18.635], [8.53, 1.548, 18.257], [4.376, 2.494, 12.54], [0.684, 5.189, 16.033], [3.53, 7.31, 15.763], [6.301, 6.066, 12.832], [10.061, 4.179, 13.528], [6.59, 6.834, 14.973], [9.678, 1.753, 13.192], [6.998, 1.258, 13.423], [6.321, 2.605, 12.156], [2.43, 8.862, 16.462], [8.569, 2.935, 14.725], [10.297, 6.302, 14.436], [4.983, 1.808, 15.522], [8.86, 10.327, 13.706], [2.578, 5.294, 17.912], [5.232, 0.01, 14.435], [8.403, 9.177, 18.029]]}, "structure_after_r2SCAN": {"cell_angstrom": [10.5, 10.5, 29.0], "elements": "O O Si O O O O Si O O O Si O O O Si O Si Si O O O O O O O Si O Si Si O O O Si O O Si O Si O Si O O O O Si O O Si O Si O O O O Si O O Si O O Si Si O O Si Si O Si Si O O O O Hf O O O O O O O O O Hf Hf O Hf Hf O O Hf O Hf O O O Hf O Hf Hf O O O O O O Hf Hf O O O Hf Hf O O Hf O Hf O O Hf O O O Hf O O O O Hf Hf O Hf O O O Hf O O O O Hf Hf O Lu O O O O O Lu O O O O Sn Sn Lu Lu O Lu O Lu O", "tags": "100010011000011001001011001001101010111110011001111100111000010011110011221211122212221211122112112121212221221112121211222212211112221121112121111111111111111111111", "positions_angstrom": [[6.395, 9.169, 9.896], [10.329, 9.98, 5.462], [3.38, 1.358, 6.165], [6.757, 5.049, 8.358], [0.743, 9.293, 9.928], [6.169, 8.656, 5.661], [4.841, 9.188, 7.844], [3.57, 8.586, 11.765], [4.119, 7.036, 12.128], [3.032, 5.545, 5.236], [8.821, 7.913, 5.537], [7.364, 7.682, 6.205], [7.902, 3.769, 6.389], [8.146, 7.368, 10.273], [2.908, 2.282, 10.29], [0.332, 0.782, 6.28], [10.494, 8.426, 7.57], [4.065, 2.108, 9.173], [10.331, 9.633, 8.659], [9.469, 2.91, 8.386], [9.036, 4.942, 10.238], [4.723, 3.605, 8.986], [5.942, 5.108, 10.926], [4.982, 0.819, 9.649], [10.488, 4.592, 6.681], [1.016, 7.548, 5.271], [10.035, 3.8, 9.652], [3.54, 8.05, 5.899], [9.413, 3.357, 6.825], [3.312, 5.708, 12.72], [6.965, 8.979, 13.33], [0.295, 0.471, 7.883], [10.431, 2.865, 10.881], [10.304, 8.426, 5.94], [1.997, 8.434, 12.032], [1.853, 0.997, 5.844], [9.765, 1.497, 16.847], [6.185, 9.004, 15.758], [3.038, 2.979, 11.745], [8.536, 6.242, 12.576], [0.175, 2.83, 12.488], [9.912, 2.078, 5.958], [6.963, 6.157, 5.901], [6.94, 2.889, 10.191], [0.857, 4.607, 9.143], [3.625, 4.202, 6.002], [1.872, 6.428, 7.402], [1.778, 2.588, 12.679], [7.7, 8.51, 9.243], [3.822, 8.922, 10.199], [6.114, 4.229, 9.606], [4.772, 2.917, 17.776], [3.558, 1.579, 7.772], [3.666, 2.724, 5.313], [4.47, 5.161, 13.751], [4.968, 9.699, 9.374], [4.228, 9.675, 12.678], [4.324, 0.111, 5.698], [2.386, 6.914, 5.918], [5.187, 4.408, 6.37], [7.48, 7.823, 7.804], [0.563, 8.487, 11.326], [4.714, 9.126, 6.242], [2.556, 3.998, 7.226], [9.986, 9.126, 12.281], [9.103, 6.342, 11.059], [7.26, 8.272, 14.744], [3.06, 4.6, 11.567], [6.7, 4.818, 6.747], [1.29, 4.928, 7.638], [0.128, 6.909, 11.093], [8.784, 9.706, 9.114], [6.447, 5.459, 23.387], [1.197, 8.213, 21.626], [4.497, 5.014, 18.679], [1.189, 5.485, 21.435], [0.72, 1.125, 17.448], [0.268, 4.164, 19.122], [9.098, 6.295, 16.166], [4.701, 8.215, 21.614], [4.7, 0.24, 21.43], [6.447, 0.209, 23.382], [1.17, 9.051, 17.687], [2.945, 5.46, 23.381], [9.95, 9.333, 21.924], [8.195, 1.496, 23.019], [3.365, 6.611, 19.59], [8.196, 6.745, 23.016], [1.333, -0.058, 19.145], [7.023, 3.215, 16.034], [1.986, 5.92, 13.6], [4.697, 1.498, 23.013], [4.696, 2.964, 21.624], [4.565, 2.047, 19.663], [5.952, 3.834, 19.677], [9.947, 7.898, 23.451], [0.133, 6.648, 18.285], [7.01, 2.903, 18.027], [6.445, 7.9, 23.438], [4.562, 8.219, 19.367], [4.697, 6.75, 23.008], [6.37, 9.164, 19.813], [6.445, 2.65, 23.448], [8.819, 8.535, 15.017], [1.193, 2.961, 21.623], [9.944, 5.456, 23.387], [8.203, 8.21, 21.626], [2.64, 5.295, 15.622], [9.942, 4.08, 21.916], [9.944, 2.648, 23.444], [3.177, 10.379, 15.424], [3.154, 3.911, 19.845], [9.859, 8.006, 16.906], [2.943, 4.081, 21.916], [4.942, 5.172, 16.473], [2.95, 7.899, 23.438], [5.276, 3.629, 15.092], [9.95, 0.207, 23.396], [9.82, 4.823, 17.43], [4.113, 8.634, 17.468], [2.944, 2.649, 23.444], [2.95, 9.332, 21.913], [8.202, 0.234, 21.438], [4.698, 5.485, 21.431], [9.965, 9.87, 19.788], [1.195, 1.496, 23.016], [2.951, 0.208, 23.38], [3.023, 1.161, 18.762], [9.762, 3.053, 16.356], [8.104, 4.45, 18.26], [5.33, 7.209, 16.46], [6.447, 4.081, 21.918], [8.193, 2.956, 21.624], [1.194, 6.747, 23.015], [3.169, 3.431, 15.383], [6.784, 3.931, 13.467], [8.194, 5.484, 21.435], [1.524, 5.654, 19.327], [6.346, 1.235, 19.177], [2.89, 9.314, 19.853], [1.192, 0.238, 21.435], [0.815, 7.916, 15.378], [6.453, 9.333, 21.913], [7.998, 10.273, 19.207], [9.176, 0.798, 15.506], [3.185, 1.687, 16.589], [5.657, 6.738, 18.394], [8.606, 1.441, 18.04], [4.438, 2.48, 12.447], [0.736, 5.066, 15.782], [3.564, 7.208, 15.47], [6.347, 6.085, 12.725], [10.068, 4.079, 13.352], [6.657, 6.754, 14.839], [9.781, 1.624, 13.049], [7.054, 1.206, 13.26], [6.369, 2.576, 12.028], [2.455, 8.747, 16.166], [8.577, 2.828, 14.518], [10.33, 6.212, 14.196], [5.0, 1.699, 15.329], [8.855, 10.253, 13.53], [2.632, 5.217, 17.647], [5.257, -0.078, 14.268], [8.412, 9.056, 17.751]]}, "run_times": ["melt and quench of 2 cells with the learned potential PET-MAD, 64 runs (165 atoms): 3,863 to 7,156 s each on 4 vCPUs (AMD EPYC).", "r²SCAN relaxation, 128 runs (165 atoms): 141 to 1,082 s each on 16 vCPUs (AMD EPYC, Intel Xeon).", "HSE06 single point, 4 runs (165 atoms): 471 to 678 s each on 16 vCPUs (AMD EPYC)."]}